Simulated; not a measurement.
{"formula": "ZnPtSbO6", "space_group": "P-31c", "property": "magnetic ground state among collinear orders", "method": {"name": "r²SCAN", "program": "dft", "known_error": "On oxides and halides that come out as metals without a U in our tests, it told rightly whether a magnet has a net moment or is an antiferromagnet in 25 of 44, and gave moments to 32 of 38 that have no magnetic order. Its competing phases and elements may have used any of our builds. Put on one zero, their energies agreed within 0.13 meV per atom in nine of ten, but about one magnetic run in fifty ended in another state."}, "notes": ["The moments are spins alone, and a site's is that within a sphere whose radius is about 0.4 of its atom's shortest bond.", "The values with spin–orbit coupling rest on a further run, with no atom moved and the spins started along c. All the others leave it out.", "Without a U, r²SCAN can turn an insulating oxide or halide with moments into a metal.", "r²SCAN can give a metal moments that are too large, or that the real one lacks, and can choose the wrong order."], "caution": "Some of these results are doubtful; see the notes after them.", "structure": {"cell": {"a": 5.179, "c": 8.751}, "sites": [["Zn", "2b", 0, 0, 0], ["Pt", "2c", "1/3", "2/3", 0.25], ["Sb", "2d", "2/3", "1/3", 0.25], ["O", "12i", 0.0022, 0.3493, 0.1299]], "relaxed_in": "r²SCAN", "starting_structure": "a calculated one from the Alexandria database"}, "values": {"magnetic_order": "ferromagnetic", "kind_of_order_is_decided_in_this_method": true, "net_moment_μB_per_formula_unit": 1.0, "magnetisation_T": 0.11, "site_moments_μB": {"Pt": 0.24, "O": 0.11}, "spin_polarisation_at_fermi_level_percent": -75, "whole_band_gap_of_the_insulating_spin_eV": 2.77, "with_spin_orbit": {"sizes_of_spin_moments_μB": {"Pt": 0.13}, "net_spin_moment_μB_per_formula_unit": 0.56}, "without_it_on_the_same_k_points": {"sizes_of_spin_moments_μB": {"Pt": 0.24}, "net_spin_moment_μB_per_formula_unit": 0.99}, "list_of_orders": [{"order": "parallel spins", "energy_meV_per_magnetic_atom": 0}, {"order": "spins opposed in half of the Pt–Pt pairs at 5.30 Å", "energy_meV_per_magnetic_atom": 9.5}, {"order": "no moments", "energy_meV_per_magnetic_atom": 19.1}]}, "ground_state": {"method": "r²SCAN", "program": "dft", "energy_above_hull_meV_per_atom": 104}, "notes_on_the_results": {"notes": ["By their coarse meshes of k-points, the list's energies can be several meV off.", "The polarisation is averaged over about 0.1 eV, and is negative since it favours the minority spin.", "This is the lowest state found from nine collinear starts. The list's distances and energies, per Pt, are from rougher runs with fewer k-points, on the structure relaxed from parallel spins. With the full k-points, and relaxed only where that promised a gain, the best other state lies 10.3 meV per Pt higher.", "The Pt ions lie on a symmetry axis and, by a rough count from the net moment, may have their d level partly filled. Uniform strains that split it led to no clearly lower state, but no run started from a Jahn–Teller distortion that alternates from ion to ion. So r²SCAN could have missed a gap that needs such a distortion, or an order of the orbitals or charges.", "It is a half-metal, with its gap in the majority spin. The polarisation's average reaches an edge of that gap, so the polarisation isn't a half-metal's 100% in the other spin, and the crystal may only be near one.", "Spin–orbit coupling takes the ground state's density of states at the Fermi level from 0.34 to 0.55 per eV per atom. So large a change may come from a sharp peak, and is then unreliable."]}}